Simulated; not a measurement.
{"subject": "Segregation of As in place of Si to the coincidence interface of C54 TiSi2(001) with Ta-terminated WC-type TaN(0001)", "series": ["Guests in place of Si at the coincidence interface of C54 TiSi2(001) with Ta-terminated WC-type TaN(0001), in which the guest changes", "As in place of Si at the interfaces of TiSi2 (C54), in which the other material or the faces that meet changes"], "method": "Plane-wave PAW r²SCAN, at a cutoff of 510 eV, with no spin–orbit coupling, zero-point energy or entropy. The periodic cell has 259 sites and one guest for every 1.38 nm² of the interface, 12.6 Å from its images. Its size is fixed, and its second interface, whose atoms are held, is 13.0 Å away across the TiSi2. The learned potential PET-MAD proposed forms at the interface from 112 starts. r²SCAN relaxed 9 of those forms, mostly the likeliest to be lowest. The perfect crystal, in a cell of 96 sites, was searched likewise. Throughout, the perfect crystal included, the guest replaces one Si atom. It may prefer another sort of site, which isn't compared here. A guest beside a vacancy wasn't tried, and a large one may lie lower there. Nor was it tried on the sites of the TaN or inside that, where it may lie lower. Relaxations ran to 0.015 eV/Å, looser than the program's default, on 4 k-points with a Gaussian smearing of 0.25 eV. Each energy is a single point on 19 k-points, at a smearing of 0.15 eV, with a search for lower electronic states, extrapolated to no smearing. In those the program solves a few k-points and interpolates to the rest, which isn't its default, and the search's trials take a coarser mesh. The other cells' meshes are about as dense. The other methods are such single points on r²SCAN's lowest structures, scaled to their own volume of TiSi2: PBEsol (480 eV, lengths × 0.996) and RPBE (480 eV, lengths × 1.0114). Neighbours are an element's atoms up to 1.25 times as far as its nearest. A segregation energy is a form's energy less that of the guest's lowest form in the perfect crystal, so a negative one means that the interface binds it. Whether the guest would dissolve or precipitate isn't tested.", "known_errors": "In our tests on 6 cases at interfaces, twice the area moved the lowest segregation energy by 0.04 eV on average (8% of the mean size, and at most 0.11 eV), and the change in the work of separation by 0.07 eV on average (8% of the mean size, and at most 0.18 eV). Harder searches on other potentials found a form over 0.05 eV lower, in the bulk or at the interface, in none of 20 random cases, and on the faces in 4 of 20. None of those tests had a compound wire or SiO2. ", "lab_check": "Too few measurements could be compared to pass or fail our segregation energies at interfaces. Against the only one, a loosely measured enthalpy at Al's interface with Al₂O₃, r²SCAN bound the guest too weakly, by 57% of the measured size.", "clean_interface": {"method": "r²SCAN", "surface_cells_of_wire_and_partner": [7, 19], "angle_between_their_shortest_lattice_vectors_deg": 4.2, "wire_strain_percent": 0, "partner_principal_strains_percent": [-1.2, -1.8], "wire_thickness_A": 13.0, "partner_thickness_A": 11.1, "wire_atoms_in_a_full_layer": 21, "wire_atoms_added_at_the_interface": 0, "wires_outer_layers": [{"atoms": 21, "spacing_from_the_partners_first_layer_A": 2.35}], "pairs_across_the_interface": {"Si-N": {"shortest_A": 3.7}, "Si-Ta": {"shortest_A": 2.55, "within_3.37_A": {"pairs_per_nm2": 26.2, "mean_A": 2.8}}, "Ti-N": {"shortest_A": 3.95}, "Ti-Ta": {"shortest_A": 2.62, "within_3.96_A": {"pairs_per_nm2": 21.8, "mean_A": 3.23}}}, "work_of_separation_J_m2": 4.22, "work_of_parting_one_layer_within_the_wire_J_m2": 2.88, "found_by": "learned potentials' searches over translations and the number of the wire's formula units, with the lowest forms relaxed in r²SCAN. The orientation and termination were chosen, and the interface was kept sharp."}, "doubts": ["Some of these results are doubtful; see the notes after them."], "in_the_perfect_crystal": [{"form": "in place of Si", "r²SCAN": {"site_without_the_guest": {"neighbours": "5 Si at a mean 2.66 Å and 5 Ti at a mean 2.67 Å", "Voronoi_volume_A3": 13.9}, "guest_to_neighbours_A": {"Ti": [2.54, 2.54, 2.72, 2.72, 2.78], "Si": [2.6, 2.6, 2.72, 2.88, 2.88, 3.21, 3.21, 3.22, 3.22]}, "guest_Voronoi_volume_A3": 14.4, "largest_move_of_the_host_A": 0.09, "guest_Bader_charge_e": -0.95}}], "at_the_interface": [{"form": "in place of Si, 1.5 Å from the plane", "such_places_per_nm2": 0.73, "r²SCAN": {"site_without_the_guest": {"neighbours": "3 Si at a mean 2.59 Å, 4 Ti at a mean 2.60 Å and 1 Ta at a mean 2.55 Å", "Voronoi_volume_A3": 14.1}, "guest_to_neighbours_A": {"Si": [2.44, 2.88, 2.93], "Ti": [2.44, 2.59, 2.6, 2.65], "Ta": [2.55]}, "guest_Voronoi_volume_A3": 14.7, "largest_move_of_the_host_A": 0.25, "guest_Bader_charge_e": -1.19, "segregation_energy_eV": -0.4}}, {"form": "in place of Si, 1.5 Å from the plane", "such_places_per_nm2": 0.73, "r²SCAN": {"site_without_the_guest": {"neighbours": "3 Si at a mean 2.56 Å, 4 Ti at a mean 2.63 Å and 1 Ta at a mean 2.55 Å", "Voronoi_volume_A3": 14.1}, "guest_to_neighbours_A": {"Ti": [2.44, 2.63, 2.64, 2.69], "Si": [2.45, 2.83, 2.86, 3.06], "Ta": [2.54]}, "guest_Voronoi_volume_A3": 14.8, "largest_move_of_the_host_A": 0.2, "guest_Bader_charge_e": -1.16, "segregation_energy_eV": -0.27}}, {"form": "in place of Si, 3.3 Å from the plane", "such_places_per_nm2": 0.73, "r²SCAN": {"site_without_the_guest": {"neighbours": "5 Ti at a mean 2.66 Å and 9 Si at a mean 2.93 Å", "Voronoi_volume_A3": 14.4}, "guest_to_neighbours_A": {"Ti": [2.55, 2.56, 2.68, 2.72, 2.73], "Si": [2.68, 2.75, 2.84, 2.9, 2.95, 3.13, 3.25, 3.28, 3.3]}, "guest_Voronoi_volume_A3": 15.1, "largest_move_of_the_host_A": 0.22, "guest_Bader_charge_e": -0.99, "segregation_energy_eV": -0.25}}, {"form": "in place of Si, 3.3 Å from the plane", "such_places_per_nm2": 0.73, "r²SCAN": {"site_without_the_guest": {"neighbours": "5 Ti at a mean 2.66 Å and 7 Si at a mean 2.84 Å", "Voronoi_volume_A3": 14.3}, "guest_to_neighbours_A": {"Ti": [2.53, 2.56, 2.68, 2.73, 2.74], "Si": [2.67, 2.75, 2.81, 2.86, 2.95, 3.13, 3.22, 3.3]}, "guest_Voronoi_volume_A3": 14.9, "largest_move_of_the_host_A": 0.21, "guest_Bader_charge_e": -0.99, "segregation_energy_eV": -0.23}}, {"form": "in place of Si, 3.3 Å from the plane", "such_places_per_nm2": 0.73, "r²SCAN": {"site_without_the_guest": {"neighbours": "5 Ti at a mean 2.67 Å and 5 Si at a mean 2.67 Å", "Voronoi_volume_A3": 14.1}, "guest_to_neighbours_A": {"Ti": [2.51, 2.57, 2.68, 2.75, 2.79], "Si": [2.63, 2.7, 2.81, 2.88, 2.94, 3.23, 3.27]}, "guest_Voronoi_volume_A3": 15.0, "largest_move_of_the_host_A": 0.35, "guest_Bader_charge_e": -0.97, "segregation_energy_eV": -0.09}}, {"form": "in place of Si, 3.4 Å from the plane", "such_places_per_nm2": 0.73, "r²SCAN": {"site_without_the_guest": {"neighbours": "6 Si at a mean 2.78 Å and 5 Ti at a mean 2.66 Å", "Voronoi_volume_A3": 14.1}, "guest_to_neighbours_A": {"Ti": [2.5, 2.51, 2.67, 2.76, 2.78], "Si": [2.55, 2.73, 2.86, 2.87, 2.92, 3.17, 3.18, 3.19]}, "guest_Voronoi_volume_A3": 14.6, "largest_move_of_the_host_A": 0.13, "guest_Bader_charge_e": -0.94, "segregation_energy_eV": -0.07}}, {"form": "in place of Si, 1.1 Å from the plane (the roomiest site)", "such_places_per_nm2": 0.73, "r²SCAN": {"site_without_the_guest": {"neighbours": "3 Si at a mean 2.73 Å, 4 Ti at a mean 2.75 Å and 3 Ta at a mean 2.81 Å", "Voronoi_volume_A3": 15.4}, "guest_to_neighbours_A": {"Ta": [2.56, 3.0, 3.09], "Ti": [2.6, 2.66, 2.71, 2.82], "Si": [2.65, 2.89, 3.01, 3.08, 3.24, 3.28]}, "guest_Voronoi_volume_A3": 15.9, "largest_move_of_the_host_A": 0.12, "guest_Bader_charge_e": -1.03, "segregation_energy_eV": 0.05}}, {"form": "in place of Si, 3.4 Å from the plane (the tightest site)", "such_places_per_nm2": 0.73, "r²SCAN": {"site_without_the_guest": {"neighbours": "5 Si at a mean 2.59 Å and 5 Ti at a mean 2.68 Å", "Voronoi_volume_A3": 13.6}, "guest_to_neighbours_A": {"Si": [2.44, 2.58, 2.72, 2.81, 2.86], "Ti": [2.54, 2.54, 2.73, 2.77, 2.77]}, "guest_Voronoi_volume_A3": 14.2, "largest_move_of_the_host_A": 0.14, "guest_Bader_charge_e": -1.03, "segregation_energy_eV": 0.14}}], "lowest_form": {"segregation_energy_eV": {"r²SCAN": -0.4, "PBEsol": -0.35, "RPBE": -0.36}, "agreement": "The methods agree on the sign. In r²SCAN, PBEsol and RPBE the interface binds the guest. They span 0.05 eV, or 13% of the largest."}, "cohesion": {"method": "The cell is parted between its two materials by 13 Å of vacuum, with a dipole correction, and relaxed. The change in the work of separation is the guest's energy on the faces less that in its lowest form at the interface (Rice and Wang's measure), so a positive one strengthens it and a negative one embrittles it. This is ideal brittle parting, with no plasticity, and it matters only as far as the guest gathers there. r²SCAN relaxed 9 of the potential's forms on the faces. The two materials stay joined at the cell's second interface.", "lab_check": "This sort missed its lab check, of the sign of a guest's effect on adhesion. With the guest in the lowest form that counted on either face, r²SCAN (in some cases r²SCAN+rVV10) had the right sign in 12 of 13 cases where it lowers a measured adhesion, and in 6 of 11 where it raises one (3 of 11 before we found values on oxides' faces unsound, and stopped counting them). With the guest kept on the wire's face those were 9 of 13 and 9 of 11. Most of the measurements are loose, and a bare face can be far more reactive than a real one.", "doubts": ["Some of these results are doubtful; see the notes after them."], "with_the_guest_on_the_face_of_the_wire": {"form": "in place of Si, 0.7 Å beyond the outermost plane of the face of TiSi2", "r²SCAN": {"site_without_the_guest": {"neighbours": "4 Ti at a mean 2.69 Å and 4 Si at a mean 2.69 Å"}, "guest_off_that_site_A": 1.0, "guest_to_neighbours_A": {"Si": [2.34], "Ti": [2.58, 2.6, 2.75]}, "largest_move_of_the_host_A": 0.5, "guest_Bader_charge_e": -1.05, "change_in_work_function_eV": 0.2, "segregation_energy_eV": -0.88}, "change_in_work_of_separation_eV_per_guest": {"r²SCAN": -0.48, "PBEsol": -0.13, "RPBE": -0.51}}, "with_the_guest_on_the_face_of_the_other_material": {"form": "2.0 Å beyond the outermost plane of the face of TaN, with one Si site left empty on the other face", "r²SCAN": {"site_without_the_guest": {"neighbours": "3 Si at a mean 2.64 Å and 4 Ti at a mean 2.68 Å"}, "guest_to_neighbours_A": {"Ta": [2.6, 2.6, 2.61], "N": [3.41]}, "largest_move_of_the_host_A": 0.27, "guest_Bader_charge_e": -0.91, "change_in_work_function_eV": 0.04}}, "notes_on_the_results": {"doubts": ["In r²SCAN, on the faces, the cell without the guest is magnetic, which may be an artefact.", "The clean TiSi2 parts more easily within itself, so this isn't where the joint would break, and its own atoms may also gain by staying on the other face."]}}, "structure": {"about": "The lowest form at the interface, relaxed in r²SCAN, in Å, from the guest outwards. The interface is normal to z.", "cell": [[11.873, 4.132, 0.0], [2.315, 12.397, 0.0], [0.434, 0.321, 24.169]], "atoms": "As 0.00 0.00 0.00; Si -1.13 0.79 -2.02; Ti 1.31 -0.68 -1.95; Ta -0.17 0.02 2.54; Ti -0.04 -2.58 0.17; Ti 2.24 1.30 0.19; Ti -2.25 1.40 0.19; Si -2.54 -1.28 0.43; Si 2.46 -1.54 0.42; Si -1.19 -2.05 -1.98; Si 0.06 3.06 0.48; Si 1.24 2.12 -1.97; Ta 2.74 -0.19 2.64; Ta 1.11 -2.59 2.64; Ta 1.47 2.44 2.64; Ta -1.81 -2.40 2.63; Ti -3.48 -0.65 -1.86; Ta -1.47 2.62 2.67; Ta -3.06 0.24 2.67; Ti -1.07 3.49 -1.85; Si 1.37 -3.40 -1.82; Si 3.65 0.79 -1.86; Ti -1.07 -0.65 -4.08; Si 1.33 0.75 -4.04; N 1.32 0.74 4.07; N -0.29 -1.65 4.07; N -1.55 0.95 4.09; Si -3.45 2.08 -1.99; Si 4.52 0.22 0.44; Si 3.66 -2.03 -1.85; Si -2.29 -3.97 0.38; Si -2.28 4.03 0.40; Si -4.64 0.01 0.43; Si 2.45 3.99 0.26; Si -1.10 2.15 -4.06; Si 1.28 -2.07 -4.06; Si 2.81 -4.07 0.40; Si -3.41 -3.37 -1.85; Ti -1.02 -4.76 -1.78; N 2.58 -1.86 4.12; N 0.05 3.32 4.14; Si -4.55 2.83 -0.03; Si -3.42 0.71 -4.07; Si -1.01 -3.40 -4.03; N -3.15 -1.43 4.14; Si 1.36 4.90 -1.86; Ti 3.67 3.50 -1.93; Ti 3.68 -0.63 -3.99; Ta 4.35 2.13 2.60; Ti 1.30 3.53 -4.03; Ta 3.93 -2.83 2.65; Ta -0.18 0.02 5.52; Si 0.49 -5.49 0.40; Ti -4.81 -2.94 0.22; Ta -0.63 -4.97 2.64; Ta 0.15 4.96 2.73; Si 4.88 2.97 0.24; Si -3.50 -2.06 -4.03; Ti 5.04 -2.73 0.18; Ta -4.34 2.83 2.51; Ta -4.65 -2.12 2.73; Ti 0.24 5.79 0.24; Si 3.65 2.10 -4.04; N 4.23 0.50 4.11; N 2.95 3.14 4.09; N 0.94 -4.27 4.10; N -1.94 -4.04 4.12; N -2.85 3.57 4.08; N -4.46 1.18 4.08; Ta 2.70 -0.21 5.54; Ta 1.08 -2.59 5.53; Ta 1.44 2.40 5.55; Ta 3.02 4.86 2.60; Ta -1.79 -2.37 5.54; Ti 0.10 1.42 -6.14; Ta -1.45 2.62 5.54; Ta -3.06 0.24 5.54; Si 0.18 -1.33 -6.21; Ti -3.45 3.50 -4.05; Ti 1.34 -4.76 -4.02; Si -1.04 4.91 -3.99; Ta -3.42 -4.77 2.62; Si 3.74 -3.35 -4.05; Si -5.91 -2.03 -1.87; Si 2.46 0.00 -6.14; Si -2.31 0.01 -6.20; Ti -3.44 -4.77 -4.01; Ti -2.25 -2.71 -6.18; Si -2.25 2.79 -6.15; N 1.32 0.74 6.99; N -0.30 -1.65 6.99; Si -4.54 -5.57 0.38; Si 2.50 2.82 -6.14; Ti 2.52 -2.70 -6.19; N -1.56 0.96 6.98; N 1.65 5.75 4.11; Si -3.44 -6.17 -1.83; Si 3.69 4.89 -4.04; Ta 4.31 2.19 5.54; Ta 3.95 -2.82 5.54; N -4.79 -3.82 4.13; Si -1.08 -6.14 -3.99; Si 0.11 -4.08 -6.20; Si 0.06 4.21 -6.13; Si 3.65 6.22 -1.88; Ta -0.54 -4.99 5.54; Ta 0.16 5.01 5.56; Ti 5.00 5.63 0.18; Ta -4.34 2.84 5.52; Ta -4.68 -2.16 5.56; N 2.58 -1.87 6.99; N 5.80 2.91 4.13; Ti -5.84 -4.77 -1.77; N 0.05 3.34 7.00; Si -5.78 -3.40 -4.00; N -3.18 -1.43 6.99; Si -4.59 -1.34 -6.20; Ti -4.65 1.40 -6.17; Ta 5.88 4.53 2.64; Ta 3.04 4.79 5.54; Si 4.93 -1.28 -6.12; Ti 4.87 1.43 -6.16; Si 6.08 4.88 -1.96; Ti 6.05 3.47 -4.05; Ta -3.42 -4.78 5.55; Ta -6.22 -4.58 2.64; N 4.20 0.52 7.00; N 2.93 3.13 7.00; N 4.54 5.51 4.10; N 0.96 -4.27 6.99; Si 0.04 0.07 -8.27; N -1.92 -4.05 6.99; N -2.84 3.57 6.99; N -4.45 1.18 6.98; N -3.54 -6.44 4.12; Ta -0.18 0.02 8.43; Si -2.18 -5.42 -6.15; Ti 2.47 5.59 -6.15; Si 0.09 2.84 -8.21; Ti 2.50 1.40 -8.24; Si -2.21 -1.30 -8.34; Si -4.66 -4.08 -6.17; Ti -2.29 1.42 -8.34; Si 2.56 -1.33 -8.36; Ti 0.17 -2.70 -8.42; Si 4.82 4.17 -6.15; Ta 2.69 -0.20 8.45; Ta 1.08 -2.60 8.44; Ta 4.59 7.16 2.63; Ta 1.44 2.40 8.47; Ta -1.80 -2.38 8.43; Ta -1.45 2.63 8.44; Ta -3.06 0.23 8.42; Ta -5.02 -7.13 2.61; N 1.66 5.73 6.99; Ta 5.92 4.58 5.54; N -4.80 -3.84 7.00; Si -5.85 -6.14 -3.98; Si -2.25 4.16 -8.20; Si 2.42 4.17 -8.23; N 5.81 2.91 7.00; Ta -6.29 -4.56 5.55; Si 6.01 6.24 -4.06; Si -2.26 -4.11 -8.34; Si -4.72 0.03 -8.33; Si 2.53 -4.12 -8.32; Si 4.84 0.06 -8.34; Si -5.70 -7.54 -1.92; Ta 4.32 2.19 8.45; Ta 3.95 -2.82 8.45; Ta -0.54 -4.99 8.43; Ta 0.16 5.01 8.45; N -6.42 -6.24 4.11; Si -4.59 2.82 -8.25; Ta -4.68 -2.17 8.45; Ta -4.34 2.84 8.43; Ti 6.02 7.65 -1.95; Ti 4.89 -2.67 -8.23; Si 0.24 -5.45 -8.32; Ti -4.65 -2.71 -8.41; N -0.32 -1.64 9.86; N 4.54 5.52 6.99; N -1.54 0.96 9.84; Ti 0.12 5.57 -8.32; N 1.32 0.74 9.91; Si 4.85 2.85 -8.31; Ta 5.57 -0.43 8.45; N -3.54 -6.44 7.01; Ta 3.05 4.79 8.45; Ta 4.65 7.19 5.54; Ti -4.60 -6.83 -6.10; Ta -3.42 -4.78 8.45; Ta -5.04 -7.17 5.55; N 2.55 -1.87 9.88; Si 1.18 2.06 -10.16; N 0.06 3.34 9.90; N -3.17 -1.43 9.85; Ti 1.18 -0.58 -10.38; Si 4.87 6.96 -6.15; Si -1.12 0.88 -10.60; N 4.19 0.54 9.87; N 0.95 -4.26 9.87; Si -1.09 -1.91 -10.57; N 6.14 7.90 4.07; N 2.94 3.13 9.92; N -1.92 -4.04 9.87; N -4.47 1.17 9.85; Si -4.52 -5.47 -8.24; N -2.85 3.57 9.90; Ti -1.08 3.50 -10.38; Ti -3.56 -0.84 -10.42; Ti 4.86 5.56 -8.26; Si 3.53 0.61 -10.58; Si 1.67 -3.45 -10.59; Ta 5.93 4.58 8.44; Si -3.42 1.98 -10.63; Ta -0.20 -0.01 11.36; N -6.42 -6.23 7.00; Ti -0.90 -4.57 -10.41; Ti 3.46 3.38 -10.37; Si 3.96 -1.95 -10.58; N 1.66 5.71 9.85; Si -3.36 -3.48 -10.55; Ta -3.05 0.27 11.24; N -4.81 -3.85 9.89; Ta 2.72 -0.18 11.34; Ta 0.99 -2.57 11.34; Ta -1.45 2.63 11.31; Ta -1.81 -2.37 11.36; Ta 1.43 2.41 11.47; Si 1.25 5.02 -10.63; N 5.85 2.90 9.88; Ta 4.66 7.19 8.44; Ta -5.04 -7.17 8.47; N 6.15 7.91 6.99; N 4.56 5.53 9.90; Si 5.73 2.28 -10.61; Ta 3.89 -2.84 11.36; N -3.55 -6.44 9.91; Ta -0.55 -5.05 11.26; Ta 4.36 2.20 11.35; Ta 0.15 5.02 11.32; Si -7.00 -8.23 -6.15; Ta -4.60 -2.19 11.35; Ta -4.37 2.80 11.34; Si 3.64 6.05 -10.45; Ta 5.54 -0.44 11.35; Ta 3.08 4.83 11.35; Ti -5.65 -4.78 -10.35; Si -3.35 -6.27 -10.57; Ta -3.41 -4.74 11.38; Si 6.08 5.05 -10.44; N -6.43 -6.24 9.92; Ta 5.96 4.53 11.38; Si -5.67 -7.46 -10.15; N 6.15 7.91 9.88; Ta 4.63 7.25 11.39; Ti 6.20 7.71 -10.38; Ta -5.04 -7.17 11.48"}, "notes_on_the_results": {"doubts": ["In r²SCAN, at the interface, the cell without the guest is magnetic, which may be an artefact."]}, "run_times": ["relaxations with the learned potential PET-MAD, which propose the guest's sites, 3 runs (96 to 259 atoms): 63 to 823 s each on 16 vCPUs (AMD EPYC, Intel Xeon).", "r²SCAN relaxation, 2 runs (96 atoms): 71 to 88 s each on 8 vCPUs (AMD EPYC).", "r²SCAN single point, with a search for lower electronic states, in the DFT code, 2 runs (96 atoms): 318 to 757 s each on 8 vCPUs (AMD EPYC, Intel Xeon).", "PBEsol stresses of the perfect crystal, for its lattice, in the DFT code (6 atoms): 76 s on 16 vCPUs (AMD EPYC).", "PBEsol single point, with a search for lower electronic states, in the DFT code, 2 runs (96 atoms): 182 to 379 s each on 8 vCPUs (AMD EPYC, AMD EPYC 9755).", "RPBE stresses of the perfect crystal, for its lattice, in the DFT code (6 atoms): 59 s on 16 vCPUs (AMD EPYC).", "RPBE single point, with a search for lower electronic states, in the DFT code, 2 runs (96 atoms): 148 to 336 s each on 8 vCPUs (AMD EPYC, AMD EPYC 9755).", "r²SCAN relaxation, 2 runs (259 atoms): 25 to 37 s each on one H200.", "r²SCAN relaxation, 11 runs (259 atoms): 683 to 1,767 s each on 16 vCPUs (AMD EPYC, Intel Xeon).", "r²SCAN single point, with a search for lower electronic states, in the DFT code, 2 runs (259 atoms): 188 to 469 s each on one H200.", "r²SCAN single point, with a search for lower electronic states, in the DFT code, 10 runs (259 atoms): 167 to 506 s each on one H100.", "PBEsol single point, with a search for lower electronic states, in the DFT code, 3 runs (259 atoms): 73 to 100 s each on one H100.", "PBEsol single point, with a search for lower electronic states, in the DFT code, 2 runs (259 atoms): 68 to 94 s each on one H200.", "RPBE single point, with a search for lower electronic states, in the DFT code, 3 runs (259 atoms): 88 to 147 s each on one H100.", "RPBE single point, with a search for lower electronic states, in the DFT code, 2 runs (259 atoms): 87 to 153 s each on one H200.", "r²SCAN relaxation, 13 runs (259 atoms): 36 to 75 s each on one H100."]}